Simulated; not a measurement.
{"formula": "Cu2HgSiTe2S2", "space_group": "C2", "property": "effective masses", "method": {"name": "r²SCAN without spin–orbit coupling or phonons, as the bare bands' conductivity masses, averaged over each edge's carriers at 300 K", "program": "The DFT code and BoltzTraP2 26.3.1"}, "notes": ["A carrier's mass is the harmonic mean over directions.", "The distance to the next band is the least at one k-point, among the states within 0.1 eV of the edge.", "Spin–orbit coupling on its heavy atoms can change the masses markedly.", "The remaining notes are on the crystal's structure and ground state.", "r²SCAN puts Cu's and Ag's filled d levels too high, so such a compound's gap is typically 0.6 to 1.1 eV too narrow, and can close."], "caution": "Some of these results are doubtful; see the notes after them.", "structure": {"cell": {"a": 12.314, "b": 5.816, "c": 5.8, "beta": 116.01}, "sites": [["Cu", "4c", 0.2499, 0, 0.3033], ["Hg", "2a", 0, 0.5007, 0], ["Si", "2b", 0, 0.0482, 0.5], ["Te", "4c", 0.1412, 0.7927, 0.861], ["S", "4c", 0.1261, 0.2376, 0.4032]], "relaxed_in": "r²SCAN", "starting_structure": "a calculated one from the Open Quantum Materials Database"}, "values": {"electron_mass_mₑ": 0.13, "electron_masses_by_direction_mₑ": {"at 15° from a": 0.18, "across that direction": 0.12}, "electron_density_of_states_mass_mₑ": 0.12, "effective_density_of_conduction_states_at_300_K_per_cm3": 1.1e+18, "conduction_bottom_at": "Γ", "distance_to_the_next_conduction_band_eV": 1.34, "hole_mass_mₑ": 0.38, "hole_masses_by_direction_mₑ": {"at 23° from the normal to the ab plane": 0.18, "along b": 0.55, "at 3° from [10−1]": 2.5}, "hole_density_of_states_mass_mₑ": 0.6, "effective_density_of_valence_states_at_300_K_per_cm3": 1.2e+19, "valence_top_at": "Γ", "distance_to_the_next_valence_band_eV": 0.08}, "ground_state": {"method": "r²SCAN", "program": "dft", "energy_above_hull_meV_per_atom": 76, "magnetic_order": "none"}, "notes_on_the_results": {"notes": ["The gap of these bands, 0.39 eV, is well under HSE06's with spin–orbit coupling, 0.95, so a light band's mass is probably too light."], "on_the_method": {"known_error": "These bands' gap is far from HSE06's, which our tests don't cover, and a light band's mass can then be off by a factor of two or more."}}, "run_times": {"this_property": ["r²SCAN single point with band energies (8 atoms, 135 k-points, bands at 85 k-points): 32 s on 4 vCPUs (AMD EPYC).", "r²SCAN single point with band energies, 4 runs (8 atoms, 135 k-points): from 21 s (bands at 261 k-points) to 24 s (bands at 320 k-points) on 16 vCPUs (AMD EPYC), summing to 90 s.", "BoltzTraP2, band interpolation and Boltzmann transport (8 atoms, 4 bands, 612 irreducible k-points): 7 s on 4 vCPUs (AMD EPYC).", "Together these used 27 vCPU-minutes."]}}